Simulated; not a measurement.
{"formula": "Mg2Nb2O7", "space_group": "C2/m", "property": "band gap", "method": {"name": "HSE06, without phonons or spin–orbit coupling, but for the values that name the coupling", "program": "dft", "known_error": "In our tests on 35 oxides of early transition metals to which it gave over 4 eV, HSE06's gap was always wider than the measured one, mostly an edge of absorption, by 1.0 eV on average."}, "notes": ["Coordinates of k are in the reciprocal axes of the conventional cell."], "values": {"band_gap_eV": 4.98, "gap_type": "indirect", "valence_top_at": "Γ", "conduction_bottom_at": "zone-boundary point k = (0, 1, 0)", "least_direct_gap_eV": 5.14, "least_direct_gap_at": "zone-boundary point k = (0, 1, 0)", "band_gap_with_spin_orbit_eV": 4.98}, "structure": {"cell": {"a": 6.596, "b": 8.725, "c": 5.274, "beta": 102.08}, "sites": [["Mg", "4g", 0, 0.3155, 0], ["Nb", "4i", 0.2536, 0, 0.3903], ["O", "2c", 0, 0, 0.5], ["O", "4i", 0.4395, 0, 0.7283], ["O", "8j", 0.2218, 0.1759, 0.1986]], "relaxed_in": "r²SCAN", "starting_structure": "a calculated one from the Alexandria database"}, "ground_state": {"method": "r²SCAN", "program": "dft", "energy_above_hull_meV_per_atom": 65, "band_gap_eV": 3.9, "magnetic_order": "none"}, "notes_on_the_results": {"notes": ["Spin–orbit coupling doesn't change the gap in r²SCAN on this structure, and so is taken not to change HSE06's.", "The remaining notes are on the crystal's structure and ground state.", "Another structure of this formula, one built by analogy with a form of Mg₂V₂O₇, in space group P-1, lies 20 meV per atom below the crystal."]}, "run_times": {"this_property": ["HSE06 single point with band energies (11 atoms, 36 k-points, bands at 2 k-points): 19 s on 16 vCPUs (AMD EPYC).", "r²SCAN+SOC single point with band energies (11 atoms, 75 k-points, with a search for the band edges over many further k-points): 85 s on 16 vCPUs (AMD EPYC).", "Together these used 28 vCPU-minutes.", "Of these, the runs added for a study of the band edges with spin–orbit coupling (methods run: r²SCAN+SOC) used 23 vCPU-minutes.", "A calculation may also rest on runs that weren't added for it."]}}